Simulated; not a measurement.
{"formula": "C14H21NO2S", "space_group": "P1", "property": "effective masses", "method": {"name": "r²SCAN+rVV10 without spin–orbit coupling or phonons, as the bare bands' conductivity masses, averaged over each edge's carriers at 300 K", "program": "The DFT code and BoltzTraP2 26.3.1"}, "notes": ["A carrier's mass is the harmonic mean over directions.", "The distance to the next band is the least at one k-point, among the states within 0.1 eV of the edge.", "A density-of-states mass gives the effective density of states at 300 K, and can lie under the conductivity mass where a band isn't parabolic.", "Values are capped at 50 mₑ. A heavier mass is only rough, and the interpolation's noise can make it far too light.", "Coordinates of k are in the reciprocal axes of the conventional cell.", "The remaining notes are on the crystal's structure and ground state.", "In a crystal of molecules, the gap in r²SCAN+rVV10 was typically 35 to 45% narrower than by G₀W₀ in our tests."], "caution": "The crystal's structure or ground state is in some doubt; see the notes after the results.", "values": {"electron_mass_mₑ": 5.4, "electron_masses_by_direction_mₑ": {"at 2° from [110]": 3.1, "at 21° from [1−10]": 5.0, "at 3° from the normal to the ab plane": 32}, "electron_density_of_states_mass_mₑ": 4.7, "effective_density_of_conduction_states_at_300_K_per_cm3": 2.6e+20, "conduction_bottom_at": "zone-boundary point k = (0, 0, 0.5)", "distance_to_the_next_conduction_band_eV": 0.05, "hole_mass_mₑ": 23, "hole_masses_by_direction_mₑ": {"at 20° from the normal to the ac plane": 11, "at 13° from c": 31, "at 26° from [1−10]": "over 50"}, "hole_density_of_states_mass_mₑ": 13, "effective_density_of_valence_states_at_300_K_per_cm3": 1.1e+21, "valence_top_at": "near k = (0.23, −0.16, 0.29)", "distance_to_the_next_valence_band_eV": 0.18}, "structure": {"cell": {"a": 6.982, "b": 10.086, "c": 10.76, "alpha": 110.33, "beta": 102.71, "gamma": 96.06}, "sites": [["C", "1a", 0, 0, 0], ["C", "1a", 0.0022, 0.0066, 0.1448], ["C", "1a", 0.0579, 0.3723, 0.8386], ["C", "1a", 0.143, 0.473, 0.992], ["C", "1a", 0.1127, 0.8948, 0.1785], ["C", "1a", 0.123, 0.1612, 0.2337], ["C", "1a", 0.2025, 0.698, 0.7728], ["C", "1a", 0.208, 0.0804, 0.0128], ["C", "1a", 0.2274, 0.8841, 0.6663], ["C", "1a", 0.278, 0.5539, 0.399], ["C", "1a", 0.2887, 0.185, 0.1651], ["C", "1a", 0.3187, 0.7945, 0.7245], ["C", "1a", 0.3351, 0.9741, 0.6224], ["C", "1a", 0.3676, 0.465, 0.4578], ["C", "1a", 0.3928, 0.6419, 0.357], ["C", "1a", 0.5223, 0.797, 0.7379], ["C", "1a", 0.5383, 0.9734, 0.6357], ["C", "1a", 0.5712, 0.4639, 0.4755], ["C", "1a", 0.5967, 0.6423, 0.3729], ["C", "1a", 0.6122, 0.3222, 0.9785], ["C", "1a", 0.632, 0.8853, 0.6934], ["C", "1a", 0.6838, 0.5531, 0.4336], ["C", "1a", 0.7147, 0.5252, 0.9076], ["C", "1a", 0.7183, 0.7347, 0.324], ["C", "1a", 0.7794, 0.3992, 0.9433], ["C", "1a", 0.7934, -0.0116, 0.165], ["C", "1a", 0.85, 0.2948, 0.8272], ["C", "1a", 0.9755, 0.4529, 0.0599], ["H", "1a", 0.0408, 0.432, 0.771], ["H", "1a", 0.0325, 0.7862, 0.1078], ["H", "1a", 0.0201, 0.2352, 0.2285], ["H", "1a", 0.045, 0.6647, 0.7136], ["H", "1a", 0.0692, 0.8843, 0.6543], ["H", "1a", 0.1508, 0.2954, 0.8015], ["H", "1a", 0.1205, 0.9028, 0.2835], ["H", "1a", 0.1198, 0.5534, 0.3864], ["H", "1a", 0.181, 0.5851, 1.0027], ["H", "1a", 0.2643, 0.6013, 0.7637], ["H", "1a", 0.1986, 0.1365, 0.9418], ["H", "1a", 0.2801, 0.4477, 0.0417], ["H", "1a", 0.266, 0.9078, 0.1693], ["H", "1a", 0.209, 0.7535, 0.8815], ["H", "1a", 0.2606, 0.0432, 0.5784], ["H", "1a", 0.3084, 1.0055, 0.986], ["H", "1a", 0.3219, 0.1422, 0.4012], ["H", "1a", 0.3239, 0.7124, 0.3121], ["H", "1a", 0.3249, 0.2974, 0.1769], ["H", "1a", 0.4262, 0.1605, 0.2163], ["H", "1a", 0.4742, 0.2835, 0.894], ["H", "1a", 0.5785, 0.4899, 0.8223], ["H", "1a", 0.5951, 0.7268, 0.7813], ["H", "1a", 0.5794, 0.3947, 0.0703], ["H", "1a", 0.5805, 0.2887, 0.6819], ["H", "1a", 0.6419, 0.3935, 0.5196], ["H", "1a", 0.6547, 0.2292, 0.9997], ["H", "1a", 0.6493, 0.8247, 0.3167], ["H", "1a", 0.683, 0.6038, 0.9965], ["H", "1a", 0.7079, 0.8788, 0.103], ["H", "1a", 0.731, 0.6716, 0.2214], ["H", "1a", 0.7891, 0.8852, 0.7014], ["H", "1a", 0.7101, 0.0632, 0.1341], ["H", "1a", 0.8318, 0.5808, 0.88], ["H", "1a", 0.842, 0.5517, 0.4478], ["H", "1a", 0.8015, 0.0108, 0.2731], ["H", "1a", 0.87, 0.7786, 0.3925], ["H", "1a", 0.8645, 0.1983, 0.851], ["H", "1a", 0.8838, 0.0553, 0.9673], ["H", "1a", 0.9715, 0.5509, 0.1442], ["H", "1a", 0.9969, 0.3702, 0.1031], ["H", "1a", 0.9612, 0.8891, 0.9242], ["O", "1a", 0.023, 0.3783, 0.4861], ["O", "1a", 0.3273, 0.3332, 0.6239], ["O", "1a", 0.5575, 0.0806, 0.4506], ["O", "1a", 0.8739, 0.0493, 0.5888], ["N", "1a", 0.1962, 0.183, 0.379], ["N", "1a", 0.7107, 0.2507, 0.6897], ["S", "1a", 0.2174, 0.3412, 0.4966], ["S", "1a", 0.6798, 0.0867, 0.5807]], "relaxed_in": "r²SCAN+rVV10", "starting_structure": "a measured one from the Crystallography Open Database"}, "ground_state": {"method": "r²SCAN+rVV10", "program": "dft", "energy_above_hull_meV_per_atom": 135, "magnetic_order": "none"}, "notes_on_the_results": {"notes": ["The valence band comes within 0.02 eV of its top at the zone-boundary point k = (0, 0, 0.5) too.", "Holes, whose edge lies at a point near k = (0.23, −0.16, 0.29): 10.9 mₑ at 20° from the normal to the ac plane, 31.3 at 13° from c and 120 at 26° from [1−10], with a harmonic mean of 22.8. Their band comes within 0.02 eV of that edge at the zone-boundary point k = (0, 0, 0.5), where the gap counts as direct. Their density-of-states mass, with all bands and valleys, is 12.6 mₑ. At the edge's own wavevector, the next band lies 0.30 eV lower. Among the states within 0.1 eV of the edge, that vertical distance falls to about 0.18 eV.", "The remaining notes are on the crystal's structure and ground state.", "The crystal's relaxation moved far from the starting structure.", "Its volume ends 9% smaller than in the measured structure from which it began. The calculation leaves out thermal and zero-point expansion."], "on_the_method": {"known_error": "We have no test on crystals of molecules or on bands as narrow as its electrons' and holes', whose masses depend strongly on the functional, and whose real carriers often hop as small polarons."}}, "run_times": {"this_property": ["r²SCAN+rVV10 single point with band energies, 5 runs (78 atoms, 16 k-points): from 26 s (bands at 1 k-point) to 7.8 min (bands at 320 k-points) on 16 vCPUs, summing to 16 min.", "BoltzTraP2, band interpolation and Boltzmann transport (78 atoms, 5 bands, 296 irreducible k-points): 2 s on 4 vCPUs (AMD EPYC).", "Together these used 4.4 vCPU-hours."]}}